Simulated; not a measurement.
{"formula": "Zr3Ni4As4", "space_group": "I-42m", "property": "orbital make-up of the electronic states", "method": {"name": "r²SCAN, with Löwdin's projections of the states", "program": "our DFT code", "known_error": "In our tests on 61 crystals, our DFT code and VASP agreed within 0.05 eV on a centre and 1 point on a share nine times in ten, but another choice of orbitals often changes a share by 10 to 60% of itself, and typically moves a centre by 0.1 eV, or by 0.3 for an early metal's d and 0.7 for a metal's p."}, "notes": ["Our DFT code projects the states on free atoms' orbitals, made orthogonal by Löwdin's method, and our own script averages over energy, so counts and shares are approximate.", "A shell's centre is the mean energy of the middle 80% of its filled states, over all its element's atoms, and its marks are the means around their 10% and 90% points. Its count includes its share of the bonds, so a formally empty shell has one too.", "Energies are from the valence-band top, and states are counted down to −12 eV, or −17 for Zr 4d, As 4s and As 4p. A shell may have gaps between its marks, so its centre is a mean and needn't be a level. Weight in a distant band can pull a mark far out, and the centre too.", "The shares of the highest filled and the lowest empty state are means over any states that are degenerate with them. Those within 0.3 eV can differ, since a flatter band nearby can outweigh that state.", "The rest of the states lies in shells that aren't named, such as most elements' outer s, or in no orbital, as between the atoms. Most metals' empty p shells aren't projected on, so their neighbours' counts and shares take in part of that weight."], "caution": "The crystal's structure or ground state is in some doubt; see the notes after the results.", "values": {"filled_shells": {"Zr 4d": {"electrons_per_atom": 3.1, "centre_eV": -2.75, "lower_mark_eV": null, "upper_mark_eV": -0.7}, "Ni 3d": {"electrons_per_atom": 8.9, "centre_eV": -2.06, "lower_mark_eV": -3.6, "upper_mark_eV": -0.8}, "As 4s": {"electrons_per_atom": 1.6, "centre_eV": -11.38, "lower_mark_eV": -12.0, "upper_mark_eV": -8.7}, "As 4p": {"electrons_per_atom": 3.9, "centre_eV": -3.48, "lower_mark_eV": -5.3, "upper_mark_eV": -0.9}}, "shares_within_0.3_eV_of_the_valence_band_top_percent": {"Ni 3d": 42, "Zr 4d": 35, "As 4p": 19, "the rest": 4}, "shares_within_0.3_eV_of_the_conduction_band_bottom_percent": {"Ni 3d": 40, "Zr 4d": 38, "As 4p": 16, "As 4s": 1, "the rest": 4}, "shares_of_the_highest_filled_state_percent": {"Zr 4d": 52, "Ni 3d": 29, "As 4p": 13, "the rest": 5}, "shares_of_the_lowest_empty_state_percent": {"Ni 3d": 51, "Zr 4d": 28, "As 4p": 14, "As 4s": 3, "the rest": 4}}, "structure": {"cell": {"a": 5.784, "c": 11.452}, "sites": [["Zr", "2a", 0, 0, 0], ["Zr", "4d", 0, 0.5, 0.25], ["Ni", "8i", 0.2493, 0.2493, 0.3751], ["As", "4c", 0, 0.5, 0], ["As", "4e", 0, 0, 0.2567]], "relaxed_in": "r²SCAN", "starting_structure": "a calculated one from the Open Quantum Materials Database"}, "ground_state": {"method": "r²SCAN", "program": "our DFT code", "energy_above_hull_meV_per_atom": 73, "magnetic_order": "none"}, "notes_on_the_results": {"notes": ["Part of Zr 4d lies far down, among the s bands, which pull its lower mark down to −6.9 eV, so that isn't given as a value.", "The remaining notes are on the crystal's structure and ground state.", "Another structure of this formula, one from OQMD in space group Pm, lies 33 meV per atom below the crystal.", "At its size, the gap in r²SCAN is typically 20 to 40% too narrow, by our tests, and can be under half the real one."]}, "run_times": {"this_property": ["Our DFT code, r²SCAN single point with density of states (11 atoms, 6×6×6 k-mesh, 11×11×11 k-mesh for the density of states): 30 s on 16 vCPUs (AMD EPYC)."]}}